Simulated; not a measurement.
{"formula": "C30H36Cl4Mn2N6", "space_group": "P-1", "property": "effective masses", "method": {"name": "r²SCAN+rVV10 without spin–orbit coupling or phonons, as the bare bands' conductivity masses, averaged over each edge's carriers at 300 K", "program": "The DFT code and BoltzTraP2 26.3.1"}, "notes": ["A carrier's mass is the harmonic mean over directions.", "The distance to the next band is the least at one k-point, among the states within 0.1 eV of the edge.", "A density-of-states mass is that of one band with both spins which would hold as many carriers.", "The moments are held in their order, which a real crystal may have lost at 300 K. Another order, even of nearly the same energy, can halve or double a heavy mass.", "Values are capped at 50 mₑ. A heavier mass is only rough, and the interpolation's noise can make it far too light.", "Coordinates of k are in the reciprocal axes of the conventional cell.", "The remaining notes are on the crystal's structure and ground state.", "Without a U, the gap in r²SCAN+rVV10 of a compound with moments on an open d shell can be several times too narrow.", "r²SCAN+rVV10 can choose the wrong magnetic order, or give one to a crystal that really has none."], "caution": "Some of these results are doubtful; see the notes after them.", "structure": {"cell": {"a": 7.7, "b": 8.351, "c": 13.665, "alpha": 82.21, "beta": 84.59, "gamma": 64.6}, "sites": [["N", "2i", 0.0271, 0.0663, 0.174], ["N", "2i", 0.0624, 0.4836, 0.2945], ["N", "2i", 0.2838, 0.1933, 0.1983], ["H", "2i", 0.035, 0.2245, 0.5389], ["H", "2i", 0.1544, 0.2228, 0.8593], ["H", "2i", 0.1709, 0.4075, 0.6098], ["H", "2i", 0.2083, 0.9667, 0.7629], ["H", "2i", 0.1349, 0.6726, 0.0251], ["H", "2i", 0.2225, 0.1518, 0.4051], ["H", "2i", 0.2539, 0.2189, 0.0455], ["H", "2i", 0.2826, 0.7579, 0.3981], ["H", "2i", 0.2992, 0.412, 0.1106], ["H", "2i", 0.3442, 0.0704, 0.5807], ["H", "2i", 0.3493, 0.9448, 0.2776], ["H", "2i", 0.3626, 0.8137, 0.0165], ["H", "2i", 0.4044, 0.2278, 0.3748], ["H", "2i", 0.4592, 0.5596, 0.2644], ["H", "2i", 0.4557, 0.025, 0.089], ["H", "2i", 0.452, 1.0028, 0.749], ["H", "2i", 0.4946, 0.2994, 0.1886], ["H", "2i", 0.4808, 0.8479, 0.4587], ["Mn", "2i", 0.0487, 0.6858, 0.7606], ["C", "2i", 0.0571, 0.1584, 0.8683], ["C", "2i", 0.033, 0.4079, 0.6357], ["C", "2i", 0.0416, 0.6929, 0.4029], ["C", "2i", 0.0888, 0.0173, 0.816], ["C", "2i", 0.1055, 0.7814, 0.0687], ["C", "2i", 0.1853, 0.0072, 0.1146], ["C", "2i", 0.2203, 0.6831, 0.3667], ["C", "2i", 0.2354, 0.4731, 0.2602], ["C", "2i", 0.2309, 0.8623, 0.0619], ["C", "2i", 0.3045, 0.1123, 0.1066], ["C", "2i", 0.3182, 0.5735, 0.2936], ["C", "2i", 0.3387, 0.3434, 0.1848], ["C", "2i", 0.3721, 0.112, 0.3776], ["C", "2i", 0.3951, 0.0524, 0.2753], ["C", "2i", 0.4916, 0.0324, 0.5504], ["Cl", "2i", 0.2183, 0.7522, 0.6215], ["Cl", "2i", 0.2534, 0.4769, 0.8828]], "relaxed_in": "r²SCAN+rVV10", "starting_structure": "a measured one from the Crystallography Open Database"}, "values": {"electron_mass_mₑ": 15, "electron_masses_by_direction_mₑ": {"at 3° from [1−10]": 5.9, "at 11° from [110]": "over 50", "at 7° from the normal to the ab plane": "over 50"}, "electron_density_of_states_mass_mₑ": 6.0, "effective_density_of_conduction_states_at_300_K_per_cm3": 3.7e+20, "conduction_bottom_at": "zone-boundary point k = (0.5, 0.5, 0.5)", "distance_to_the_next_conduction_band_of_its_spin_eV": 0.02, "distance_to_the_conduction_bottom_of_the_other_spin_eV": 0.08, "hole_mass_mₑ": 40, "hole_masses_by_direction_mₑ": {"at 8° from a": 18, "at 24° from the normal to the ac plane": "over 50", "at 16° from the normal to the ab plane": "over 50"}, "hole_density_of_states_mass_mₑ": 9.4, "effective_density_of_valence_states_at_300_K_per_cm3": 7.2e+20, "valence_top_at": "zone-boundary point k = (0.5, 0.5, 0)", "distance_to_the_next_valence_band_of_its_spin_eV": 0.0, "distance_to_the_valence_top_of_the_other_spin_eV": 1.92}, "ground_state": {"method": "r²SCAN+rVV10", "program": "dft", "energy_above_hull_meV_per_atom": 160, "magnetic_order": "ferromagnetic", "kind_of_order_is_decided_in_this_method": false}, "notes_on_the_results": {"notes": ["Electrons, whose edge lies at the zone-boundary point k = (0.5, 0.5, 0.5): 5.89 mₑ at 3° from [1−10], 70 at 11° from [110] and 86 at 7° from the normal to the ab plane, with a harmonic mean of 15.3. Their density-of-states mass, that of one band with both spins which would hold as many carriers as all their valleys do, is 5.97 mₑ. At the edge's own wavevector, the next band of its spin lies 0.11 eV higher. Among the states within 0.1 eV of the edge, that vertical distance falls to about 0.02 eV. The other spin's edge lies about 0.08 eV higher.", "Holes, whose edge lies at the zone-boundary point k = (0.5, 0.5, 0): 17.5 mₑ at 8° from a, 84 at 24° from the normal to the ac plane and 200 at 16° from the normal to the ab plane, with a harmonic mean of 40.5. Their density-of-states mass, that of one band with both spins which would hold as many carriers as all their valleys do, is 9.37 mₑ. At the edge's own wavevector, the next band of its spin lies 0.03 eV lower. Among the states within 0.1 eV of the edge, that vertical distance falls to zero. The other spin's edge lies about 1.92 eV lower.", "The gap of these bands, 2.07 eV, is well under HSE06's, 3.59, so their edges may be other states than the real ones, or have other shapes.", "The remaining notes are on the crystal's structure and ground state.", "Its volume ends 7% smaller than in the measured structure from which it began. The calculation leaves out thermal and zero-point expansion.", "The magnetic order is undecided, since the lowest states are too close to rank with confidence."], "on_the_method": {"known_error": "We have no test on magnets or on crystals of molecules or on bands as narrow as its electrons' and holes', whose masses depend strongly on the functional, and whose real carriers often hop as small polarons."}}, "run_times": {"this_property": ["r²SCAN+rVV10 single point with band energies, 4 runs (78 atoms, 60 k-points, spin-polarised): from 2.3 min (bands at 42 k-points) to 5.9 min (bands at 320 k-points) on 16 vCPUs (Intel Xeon), summing to 17 min.", "BoltzTraP2, band interpolation and Boltzmann transport (78 atoms, 10 bands, 164 irreducible k-points): 3 s on 4 vCPUs (AMD EPYC).", "Together these used 4.7 vCPU-hours."]}}